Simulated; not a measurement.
{"formula": "V4Cr3Rh", "space_group": "P4/mmm", "property": "plasma frequency and Fermi velocity", "method": {"name": "r²SCAN", "program": "The DFT code and BoltzTraP2 26.3.1", "known_error": "In our tests on 28 metals, its plasma frequencies missed the measured ones by 13% in the median and were mostly too high, most of all in the magnets Fe and FeSn, at 1.7 and 2.6 times the measured."}, "notes": ["BoltzTraP2 interpolated the bands from 468 irreducible k-points. The sums over the Fermi surface are at 300 K, without spin–orbit coupling. The plasma frequency is Drude's, unscreened. All electrons are taken to have one mean free path λ, which isn't calculated. Correlations that make electrons heavier are left out.", "These are the figures of the magnetic order that is given, and can change much with that order.", "The remaining notes are on the crystal's structure and ground state.", "r²SCAN puts the magnetic metals Cr, Fe and Co too low in energy beside many of their compounds, so one that has been made can seem unstable, most of all where that element is among its competing phases.", "r²SCAN can give a metal moments that are too large, or that the real one lacks, and can choose the wrong order."], "values": {"plasma_frequency_eV": 3.83, "rms_fermi_velocity_1e5_m_per_s": 4.2, "resistivity_times_mean_free_path_1e-16_ohm_m2": 16.2, "lowest_plasma_frequency_eV": 3.79, "highest_plasma_frequency_eV": 3.9, "resistivity_times_mean_free_path_along_best_axis_1e-16_ohm_m2": 15.3, "resistivity_times_mean_free_path_along_worst_axis_1e-16_ohm_m2": 16.7, "spin_polarisation_of_current_percent": -35}, "structure": {"cell": {"a": 4.177, "c": 5.923}, "sites": [["V", "4i", 0, 0.5, 0.2433], ["Cr", "1a", 0, 0, 0], ["Cr", "1b", 0, 0, 0.5], ["Cr", "1c", 0.5, 0.5, 0], ["Rh", "1d", 0.5, 0.5, 0.5]], "relaxed_in": "r²SCAN", "starting_structure": "a calculated one from the Alexandria database"}, "ground_state": {"method": "r²SCAN", "program": "dft", "energy_above_hull_meV_per_atom": 35, "magnetic_order": "ferrimagnetic"}, "notes_on_the_results": {"notes": ["The plasma frequency is 3.79 eV in the ab plane and 3.90 along c, with a root mean square of 3.83.", "The resistivity times λ is 16.7 × 10⁻¹⁶ Ω m² in the ab plane and 15.3 along c, with a harmonic mean of 16.2.", "The mean plasma frequency is 2.18 eV for the majority spin and 3.15 eV for the minority spin, which add in squares. In these sums the two spins have 0.09 and 0.32 states per eV and atom, with root-mean-square velocities of 5.19 and 3.89 × 10⁵ m/s. With one relaxation time, the current's spin polarisation is 35%, in favour of the minority spin."]}, "run_times": {"this_property": ["r²SCAN single point with band energies, 5 runs (8 atoms, 864 k-points, spin-polarised): from 12 s (bands at 84 k-points) to 20 s (bands at 320 k-points) on 16 vCPUs (AMD EPYC), summing to 83 s.", "BoltzTraP2, band interpolation and Boltzmann transport, 3 runs (8 atoms, 19 bands): from 9 s (84 irreducible k-points) to 10 s (189 irreducible k-points) on 4 vCPUs (AMD EPYC), summing to 28 s.", "Together these used 24 vCPU-minutes."]}}